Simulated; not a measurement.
{"what": "Modifying a surface, as before an etch: O replaced by S, on bare rutile SnO₂(110)", "coverage": "1 exchange in the cell, which is 0.8 per nm², or 1/6 for each (1×1) cell of the unreconstructed face", "series": "The coverage changes, through 1, 2, 3, 4, 6 and 9 in the cell.", "method": "Plane-wave PAW DFT in our DFT code, with a smooth cutoff centred on 570 eV, a Γ-centred 2×2 mesh, a dipole correction, and Gaussian smearing of 0.02 eV, extrapolated to zero. Slabs and gases were relaxed in r²SCAN+rVV10. RPBE, rev-vdW-DF2 and HSE06 are single points on the r²SCAN+rVV10 structures and lattice, and of those only rev-vdW-DF2 has dispersion. The cell keeps the untreated lattice, so a modified layer can be strained. Energies have no zero-point, thermal or spin–orbit terms, and none is a barrier. Each slab's energy had a search for lower electronic states, spin-polarised ones included (a lighter one in HSE06). Each gas is the lowest of a few shapes, in each functional's own lowest spin, which needn't be the measured ground state.", "starting_surface": "Sn₄₈O₉₆, over 128.8 Å². The slab was cut from the bulk crystal, with 4 trilayers, of which the lowest 2 are held. Its back is bare and relaxed. Binding on this face changes with the number of layers. On the bare slab, split water is bound about 0.1 eV (6%) more weakly than with five or six.", "search": "Basin hopping with short anneals, on the learned potentials PET-MAD-XS and PET-MAD-S (1.6), which have no spin, tried 5,942 structures, with the added atoms on the surface, in its bonds and beneath it. The surface's own atoms could move, but none was added or lost beyond the exchange, which fixes only the net composition. A structure didn't count if a molecule had come off, if two like added atoms had bonded, if one lay among the held atoms, or if it stood over 6 Å above the starting top. DFT calculated 1 of them and relaxed 1, with PET-MAD-S choosing the optimiser's steps. The lowest in this cell needn't be the real surface's form, nor one that it can reach.", "known_errors": "This surface's values haven't been checked against measurements. On elemental metals, r²SCAN+rVV10 overbound 14 measured adatoms by a mean 12% of their bonds (0.41 eV), and RPBE erred by 5%. Against nine measured enthalpies of reactions among main-group gases, the bare electronic energies were off by a mean 2% (0.16 eV) in r²SCAN+rVV10, 8% in RPBE, 5% in rev-vdW-DF2 and 2% in HSE06. Against four of tungsten's fluorides, which also lack spin–orbit coupling, r²SCAN+rVV10 overbound by a mean 7% (0.9 eV). Removal energies haven't been checked against measurements, and aren't etch rates. They can jump by several eV between coverages, with how well the hole heals. Of about 1,600 whose remaining atoms another calculation also reached, a fifth were over 10% lower with the rest in its lowest known form. RPBE's removal energies can be far below the others'. In one test each on Si, TiN and HfO₂, relaxing the slabs in RPBE at its own volume raised them by 1, 5 and 19% (up to 0.65 eV), which closed under a fifth of that difference. A second search, twice as hard and from another seed, ended over 0.05 eV a cell above or below the first in 3 of 78 plain overlayers, and in 33 of 76 rebuilt layers. Those 33 differed by a median 3% of the mean reaction energy (0.04 eV), and four by over 10%. On the same structures and one k-point, VASP differed from our DFT code by a mean 0.7% in both 173 reaction energies (0.01 eV) and 100 removal energies (0.03 eV).", "lowest_structure_in_r²SCAN+rVV10": "The added atoms lie on the surface, and break none of its back bonds.", "reaction_energies_eV (negative is downhill)": [{"reaction": "O(surface) + H₂S(g) → S(surface) + H₂O(g)", "mean_from_the_starting_surface": {"r²SCAN+rVV10": -0.7, "RPBE": -0.53, "rev-vdW-DF2": -0.68, "HSE06": -0.76}, "methods_on_its_sign": "they agree"}, {"reaction": "O(surface) + 1/2 S₂(g) → S(surface) + 1/2 O₂(g)", "mean_from_the_starting_surface": {"r²SCAN+rVV10": 0.97, "RPBE": 1.06, "rev-vdW-DF2": 0.97, "HSE06": 0.92}, "methods_on_its_sign": "they agree"}], "the_modified_layer": {"about": "All in r²SCAN+rVV10, as means over each group. For the surface's own atoms, two numbers are the values before and after the modification. Bonds are judged by distance. A back bond joins two of the starting surface's atoms, other than H and terminal groups, and counts as broken once it's 25% longer or another atom has gone into it. ICOHP (more negative for a stronger covalent bond, and not a bond energy) and the bond order ICOBI come from our DFT code's own, still provisional projection, and compare only between bonds of the same elements. Bader's charges are left out where their basins are in doubt. Löwdin's depend on the projection, and show only trends.", "added_atoms": [{"atoms": "1 S, bonded to 2 Sn", "height_over_those_Å": 1.75, "Bader_charge_e": -0.86, "Löwdin_charge_e": -0.42, "S–Sn": {"length_Å": 2.408, "ICOHP_eV": -5.43, "ICOBI": 0.8}}], "lowest_and_highest_added_atom_over_the_starting_top_Å": [0.59, 0.59], "mean_distance_to_the_nearest_like_added_atom_Å": {"S": 11.71}, "the_surface's_atoms": [{"atoms": "2 Sn, bonded to 1 S of the added atoms", "rise_Å": 0.01, "Bader_charge_e": [2.57, 2.4], "change_of_Löwdin_charge_e": -0.19, "back_bonds_an_atom": {"before": 6.0, "kept": 5.0, "lost_in_the_exchange": 1.0}, "kept_back_bonds": {"to": "O", "length_Å": [2.104, 2.102], "ICOHP_eV": [-4.31, -4.28], "ICOBI": [0.46, 0.46]}}], "broken_back_bonds_in_the_cell": 0}, "levels_eV": {"about": "The edges are the highest filled and lowest empty levels on the mesh, from the vacuum over the top face. The whole slab's are often states of its untreated back, so the upper half's take only levels with a third or more of their weight above about the starting slab's middle, and can jump by 1 eV or more as a level crosses that share. They are a thin slab's, which may be surface states, and aren't the bulk's ionisation energy or electron affinity.", "edges": {"r²SCAN+rVV10": {"before": {"whole_slab": [-7.85, -6.41], "upper_half": [-7.85, -6.41]}, "after": {"whole_slab": [-7.22, -6.41], "upper_half": [-7.22, -6.41]}}, "HSE06": {"before": {"whole_slab": [-8.66, -6.23], "upper_half": [-8.66, -6.23]}, "after": {"whole_slab": [-7.7, -6.23], "upper_half": [-7.7, -6.23]}}}, "rise_of_the_vacuum_level_over_the_held_atoms'_potential": {"r²SCAN+rVV10": 0.02, "RPBE": 0.03, "rev-vdW-DF2": -0.01, "HSE06": 0.01}}, "other_structures": {"others_that_r²SCAN+rVV10_relaxed_to_within_0.01_to_0.2_eV_a_cell": 0}, "structure": {"about": "Relaxed in r²SCAN+rVV10, in Cartesian Å, and without its 102 deepest atoms.", "cell": [[11.709, 0.0, 0.0], [4.018, 10.997, 0.0], [0.0, 0.0, 32.0]], "added": ["S 13.10 9.16 15.47"], "others": ["O 5.24 3.67 14.90", "O 2.64 1.85 14.89", "O 7.84 5.48 14.89", "O 10.43 7.29 14.89", "O 0.05 0.04 14.89", "Sn 11.74 8.21 13.73", "Sn 14.46 10.12 13.73", "Sn 6.54 4.58 13.72", "Sn 3.94 2.76 13.72", "Sn 1.34 0.94 13.71", "Sn 9.14 6.39 13.71", "O 2.72 4.48 13.60", "O 5.33 6.31 13.60", "O 5.14 1.02 13.60", "O 7.76 2.85 13.60", "O 11.81 2.65 13.59", "O 7.96 8.14 13.59", "O 10.37 4.69 13.58", "O 6.54 10.19 13.58", "O 10.57 9.97 13.56", "O 9.20 0.82 13.56", "O 12.98 6.51 13.55", "O 3.92 8.37 13.55", "Sn 3.31 6.42 13.31", "Sn 7.17 0.91 13.31", "Sn 9.78 2.76 13.30", "Sn 8.55 10.09 13.30", "Sn 5.94 8.25 13.30", "Sn 12.41 4.58 13.30", "O 13.10 9.17 12.33", "O 5.24 3.67 12.27", "O 0.01 0.01 12.27", "O 10.47 7.32 12.27", "O 2.63 1.84 12.26", "O 7.85 5.49 12.26", "O 3.32 6.41 11.33", "O 7.16 0.92 11.33", "O 9.78 2.76 11.32", "O 8.55 10.08 11.32", "O 5.94 8.24 11.32", "O 12.41 4.58 11.32"]}, "beyond_DFT": {"method": "The RPA is exact exchange and the random-phase approximation's correlation on PBEsol's orbitals, in our DFT code, as single points without spin on the r²SCAN+rVV10 structures, and rSE adds renormalised single excitations. The slabs have one shifted k-point, or 2×2 where that needed a large correction, and 10 Å or more of vacuum, and the response a cutoff of 200 eV, with our DFT code's own corrections for the mesh and that cutoff. A 2×2 mesh moved three such energies by at most 2%, and six with large corrections by 1 to 22% (about 0.02 eV at most). 400 eV moved three on Si(100) by about 1%. These values haven't been checked against measurements.", "k_mesh": "1×1", "reaction": "O(surface) + H₂S(g) → S(surface) + H₂O(g)", "mean_from_the_starting_surface_eV": {"RPA": -0.69, "RPA+rSE": -0.42}}, "run_times": ["r²SCAN+rVV10 relaxation of the starting surface in our DFT code, with other functionals' single points (144 atoms): 1,096 s on 16 vCPUs (AMD EPYC).", "r²SCAN+rVV10 relaxations of a gas in our DFT code, with other functionals' single points, 4 runs (2 to 3 atoms): 143 to 800 s each on 8 vCPUs (AMD EPYC).", "relaxations with the treatment undone, on the learned potential PET-MAD-S (1.6): 226 s on 16 vCPUs (AMD EPYC).", "HSE06 single points in our DFT code, from r²SCAN+rVV10's states (144 atoms): 2,772 s on 32 vCPUs (AMD EPYC 9755).", "basin hopping on the learned potentials PET-MAD-XS and PET-MAD-S (1.6), 2 runs (144 atoms): 1,218 to 1,498 s each on 16 vCPUs (AMD EPYC, Intel Xeon).", "r²SCAN+rVV10 relaxations of a coverage's candidates in our DFT code, with other functionals' single points (144 atoms): 2,719 s on 16 vCPUs (Intel Xeon).", "HSE06 single points in our DFT code, from r²SCAN+rVV10's states (144 atoms): 55 s on one H100.", "the RPA on PBEsol's orbitals, in our DFT code, 4 runs (3 to 144 atoms): 13 to 81 s each on one H100."]}